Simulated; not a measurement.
{"formula": "K2Te2", "space_group": "P6_3/mmc", "property": "electronic permittivity and Born charges", "method": {"name": "HSE06 perturbation theory, with the ions held, on the structure from r²SCAN+rVV10", "program": "dft", "known_error": "In our tests of HSE06 on 19 crystals without moments, the electronic permittivity was typically 2% from the measured one, and at worst 35% too low."}, "notes": ["The indices and the reflectance, at normal incidence, hold well below the gap and above the vibrations, and the polarisability is by Clausius and Mossotti's relation. A single permittivity is a mean over directions, and the single index and the reflectance follow from the mean electronic permittivity. The principal indices are listed lowest first, and the birefringence is their spread.", "Tensors have x along a and y in the plane of a and b, and a Born tensor is that of the atom at its site's listed position, with a row for each direction of the field. An element's sites are numbered in the structure's order.", "The structure's stability wasn't tested in HSE06.", "The values leave out spin–orbit coupling.", "The remaining notes are on the crystal's structure and ground state.", "A real form can lie above another if it is made at high pressure or temperature. DFT can also misrank two forms, as r²SCAN puts rutile above anatase, and hcp Co above bcc.", "Without spin–orbit coupling, a narrow gap in r²SCAN+rVV10 of a compound of Sb, Te, Hg or Tl can be too wide as well as too narrow.", "With spin–orbit coupling a gap in r²SCAN+rVV10 is usually too narrow, so it needn't be nearer the real one than the gap without."], "caution": "Some of these results are doubtful; see the notes after them.", "structure": {"cell": {"a": 5.557, "c": 12.147}, "sites": [["K", "2a", 0, 0, 0], ["K", "2c", "1/3", "2/3", 0.25], ["Te", "4f", "1/3", "2/3", 0.6342]], "relaxed_in": "r²SCAN+rVV10", "starting_structure": "a calculated one from the Materials Project"}, "values": {"electronic_permittivity": 4.27, "refractive_index": 2.07, "principal_refractive_indices": [1.906, 1.906, 2.357], "birefringence": 0.451, "reflectance_below_the_gap": 0.121, "electronic_polarisability_Å3_per_formula_unit": 20.2, "electronic_permittivity_tensor": [[3.63, 0, 0], [0, 3.63, 0], [0, 0, 5.56]], "born_charges_e": [{"site": "K1", "mean": 1.16, "tensor": [[1.17, 0, 0], [0, 1.17, 0], [0, 0, 1.13]]}, {"site": "K2", "mean": 1.01, "tensor": [[1.04, 0, 0], [0, 1.04, 0], [0, 0, 0.94]]}, {"site": "Te", "mean": -1.08, "tensor": [[-1.11, 0, 0], [0, -1.11, 0], [0, 0, -1.03]]}]}, "ground_state": {"method": "r²SCAN+rVV10", "program": "dft", "energy_above_hull_meV_per_atom": 17, "magnetic_order": "none"}, "notes_on_the_results": {"notes": ["Where the gap without exact exchange is narrow or closed, as it is here, HSE06's electronic permittivity can be far off.", "The remaining notes are on the crystal's structure and ground state.", "The crystal lies 17 meV per atom above another structure of this formula, one built by analogy with a form of RbTe, in space group Pbam."]}, "run_times": {"this_property": ["HSE06 single point (8 atoms, 32 k-points): 26 s on 16 vCPUs (Intel Xeon).", "HSE06 DFPT permittivity and Born charges with their ground state (8 atoms, 32 k-points, 32-point k-mesh for the field's response in a reduced basis, 400-point k-mesh for the sum of the electric susceptibility, 9-point k-mesh for the exact exchange in that response): 23 min on 32 vCPUs (Intel Xeon).", "Together these used 12 vCPU-hours."]}}